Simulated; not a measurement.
{"formula": "Sc2MgAu3", "space_group": "P4/mmm", "property": "Mössbauer parameters", "of": {"nucleus": "197Au"}, "method": {"name": "r²SCAN", "program": "dft", "known_error": "Those of linear gold(I) were 11 to 38% too small, and those of square-planar gold(III) up to 1.9 mm/s off, most of all where the measured one is near zero."}, "notes": ["Spin–orbit coupling is left out, which can move the gradients at and beside Au. In our tests it moved some heavy elements' by next to nothing, and Bi's in Bi₂Se₃ by over half.", "The line was fitted to shifts from −1.47 to +2.45 mm/s, so one outside that range may be further off."], "caution": "Some of these results are doubtful; see the notes after them.", "structure": {"cell": {"a": 3.344, "c": 10.108}, "sites": [["Sc", "2g", 0, 0, 0.3286], ["Mg", "1a", 0, 0, 0], ["Au", "1d", 0.5, 0.5, 0.5], ["Au", "2h", 0.5, 0.5, 0.1667]], "relaxed_in": "r²SCAN", "starting_structure": "a calculated one from the Alexandria database"}, "values": {"sites": {"Au1": {"isomer_shift_mm_per_s": null, "quadrupole_splitting_mm_per_s": 0.27, "Vzz_1e21_V_per_m2": 2.58, "asymmetry": 0, "Vzz_axis": "along c"}, "Au2": {"isomer_shift_mm_per_s": null, "quadrupole_splitting_mm_per_s": -0.19, "Vzz_1e21_V_per_m2": -1.78, "asymmetry": 0, "Vzz_axis": "along c"}}}, "ground_state": {"method": "r²SCAN", "program": "dft", "energy_above_hull_meV_per_atom": 24, "magnetic_order": "none"}, "notes_on_the_results": {"notes": ["The parameters are for atoms at rest. Velocities are for the γ ray of 77.3 keV. The splitting has the sign of eQVzz, for the ground level's tabulated quadrupole moment Q of +547 mb (Stone, IAEA, INDC(NDS)-0833, 2021). A site's number counts its element's sites in the structure's order.", "At Au1 the isomer shift comes out as +5.60 mm/s.", "At Au1, a coarser mesh of k-points changes the quadrupole splitting by 0.04 mm/s.", "At Au2 the isomer shift comes out as +5.32 mm/s.", "At Au2, a coarser mesh of k-points changes the quadrupole splitting by 0.02 mm/s.", "By Löwdin's projections in the DFT code, Au1's d orbitals hold 9.61 electrons, and dxy + dx²−y² − (dxz + dyz)/2 − dz² is 0.00, with z along the axis of Vzz; Au2's d orbitals hold 9.69 electrons, and dxy + dx²−y² − (dxz + dyz)/2 − dz² is 0.00, with z along the axis of Vzz. These counts move charge from anions to cations, so they compare only between sites with like neighbours, and to about 0.03 electron. A positive imbalance makes Vzz more positive, but uneven p orbitals, which aren't counted, often outweigh it.", "The isomer shift is against a source in Pt, from the density at the nucleus by a straight line that is fitted to the measured shifts of 12 sites. It misses those by nearly a fifth of their range, so the shift isn't given as a value.", "The remaining notes are on the crystal's structure and ground state.", "Another structure of this formula, one from Alexandria in space group P-3m1, lies 22 meV per atom below the crystal."]}, "run_times": {"this_property": ["r²SCAN single point with electric field gradients (6 atoms, 3,468 k-points): 38 s on 4 vCPUs (Intel Xeon).", "r²SCAN single point with electric field gradients on a coarser k-mesh as a check (6 atoms, 1,600 k-points): 12 s on 4 vCPUs (Intel Xeon).", "r²SCAN single point (6 atoms, 768 k-points): 12 s on 4 vCPUs (AMD EPYC).", "Together these used 4.1 vCPU-minutes."]}}